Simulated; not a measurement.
{"formula": "Hf2ZrSn", "space_group": "Cmcm", "property": "optical response and colour of a metal", "method": {"name": "r²SCAN", "program": "dft", "known_error": "In our tests on 21 metals, its reflectance near 633 nm missed the measured one by 4 percentage points in the median, but by 19 to 28 in copper, TiN and AuAl₂, and in an earlier test by 38 in VN."}, "notes": ["The spectrum is that of independent particles, without local fields or spin–orbit coupling. The free electrons' damping isn't calculated, but taken as 0.1 eV. The transitions between bands are smeared by 0.1 eV, and their lifetimes, which would smooth peaks and dips, are left out.", "A reflectance is a flat surface's at normal incidence, and the colour is that of its mirror reflection in daylight. They and ε are means over polarisations. The film is free-standing and has that mean ε, and the sunlight is AM1.5G. The sphere is far smaller than the wavelength, and a value for a range is a mean over photon energy.", "The lowest plasmon is taken as the first energy at which ε₁ rises through zero with an ε₂ under 2, or under 5 if that zero is sharp. The strongest peak of energy loss can lie far higher. Over 8 eV ε₁ often grazes zero, so the plasmon can be many eV wide, and another zero could have counted. Its energy hasn't been tested against measurement."], "values": {"unscreened_plasma_energy_of_free_electrons_eV": 2.68, "least_unscreened_plasma_energy_over_polarisations_eV": 2.1, "polarisation_of_plasmon_and_onset": "along c", "lowest_plasmon_eV": 15.93, "interband_onset_eV": null, "reflectance_percent": {"450 nm": 50, "550 nm": 50, "633 nm": 52, "650 nm": 52}, "permittivity_at_633_nm": {"ε1": 2.3, "ε2": 21}, "interband_ε2": {"0.5 eV": 55, "0.75 eV": 45, "1 eV": 33, "1.25 eV": 26, "1.5 eV": 24, "2 eV": 20, "3 eV": 12, "5 eV": 7.8}, "colour_CIELAB": {"L*": 76, "a*": 2, "b*": 1, "C*": 2}, "sunlight_absorbed_by_an_opaque_piece_percent": 46, "daylight_through_a_10_nm_film_percent": 25, "width_of_hyperbolic_range_eV": 0.0, "absorption_of_a_small_sphere_in_water_um2_per_um3": {"400 to 700 nm": 15, "700 to 1350 nm": 5.2}, "mean_interband_ε2_from_800_to_2500_nm": 35}, "structure": {"cell": {"a": 4.213, "b": 20.634, "c": 4.2}, "sites": [["Hf", "4c", 0, 0.0535, 0.25], ["Hf", "4c", 0, 0.4445, 0.25], ["Zr", "4c", 0, 0.6937, 0.25], ["Sn", "4c", 0, 0.836, 0.25]], "relaxed_in": "r²SCAN", "starting_structure": "a calculated one from the Alexandria database"}, "ground_state": {"method": "r²SCAN", "program": "dft", "energy_above_hull_meV_per_atom": 8, "magnetic_order": "none"}, "notes_on_the_results": {"notes": ["The free electrons' plasma energy is 2.68 eV (2.8 along a, 2.1 along b and 3.1 along c). The plasmon is given for light polarised along c, where the crystal conducts best. That polarisation's ε₁ first rises through zero at 0.38 eV, but with an ε₂ of 77 that is too damped to count as a plasmon. The lowest zero that is sharp, or has little loss, is the plasmon at 15.93 eV.", "Up to 8 eV, the mean ε₂ of the transitions between bands has a local peak of 10 at 5.9 eV. For light polarised along c, the ε₂ of the transitions between bands is already over 1 at 0.3 eV, the lowest energy that is looked at, so no onset is given. A clear window, in which it stays under 1 just above the plasmon, is looked for only where the plasmon lies under 5 eV.", "At 633 nm, by axis, ε is 2.9 + 21i along a, −0.56 + 24i along b and 4.5 + 18i along c. Depending on the polarisation, it reflects 52% along a, 57% along b and 48% along c, a contrast of 9 points.", "The absorption of a small sphere of it in water has no strong, clear peak between 0.5 and 5 eV, but rises to 52 μm² per μm³ by 5 eV. The sphere's plasmon needs ε₁ near −3.5 and a small ε₂.", "From 4.12 eV to 6.43 eV, ε₁ is negative for one polarisation and positive for another, and that is the widest of several such stretches. But to count as hyperbolic it has to be larger in size than ε₂ in both, and no such range is 0.05 eV wide. Within that stretch it comes nearest at 4.96 eV, where ε is −2.6 + 9.0i along a, 3.3 + 5.8i along b and −4.1 + 9.6i along c."]}, "run_times": {"this_property": ["r²SCAN single point with independent-particle optics (8 atoms, 360 k-points, 180-point k-mesh for the optics, 162 bands, k·p interpolation between the k-points): 2.4 min on 4 vCPUs (AMD EPYC)."]}}